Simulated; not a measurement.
{"formula": "Cs2SBr4", "space_group": "I4/mmm", "property": "refractive index and optical absorption", "method": {"name": "r²SCAN+rVV10 by independent particles, moved to HSE06's gap, without excitons, local fields, phonons or spin–orbit coupling", "program": "dft", "known_error": "In our tests on 54 crystals with direct gaps over 1.2 eV, it missed the refractive index measured below the gap by 3% on average, while Abbe numbers were about a quarter too high, and absorption near the edge was often only half the measured."}, "notes": ["Local fields, which are strong in a molecule or a molecular ion, would lower the index most along its bonds, and can halve the birefringence.", "The onsets share the error of HSE06's gap. In our tests on 150 semiconductors to which it gave 1 to 4 eV, HSE06 missed the measured gap by 0.3 eV on average, and was up to about 1 eV too narrow in ionic ones.", "Coordinates of k are in the reciprocal axes of the conventional cell.", "The remaining notes are on the crystal's structure and ground state.", "The gap of a halide in r²SCAN+rVV10 is typically 25 to 35% too narrow, by our tests."], "structure": {"cell": {"a": 7.621, "c": 9.79}, "sites": [["Cs", "4d", 0, 0.5, 0.25], ["S", "2a", 0, 0, 0], ["Br", "8h", 0.2346, 0.2346, 0]], "relaxed_in": "r²SCAN+rVV10", "starting_structure": "a calculated one from the Alexandria database"}, "values": {"refractive_index_at_long_wavelengths": 1.94, "electronic_permittivity": 3.78, "refractive_index_at_589_nm": 2.06, "refractive_index_at_589_nm_by_polarisation": {"across c": 2.24, "along c": 1.64}, "birefringence_at_long_wavelengths": 0.473, "birefringence_at_589_nm": 0.6, "abbe_number": 11, "onset_of_direct_absorption_at_1_per_μm_eV": 3.78, "onset_above_band_gap_eV": 0.81, "onset_of_direct_absorption_at_10_per_μm_eV": 3.83, "direct_absorption_at_589_nm_per_μm": 0, "efficiency_of_an_ideal_solar_cell_0.5_μm_thick_by_direct_absorption_percent": 0.9}, "ground_state": {"method": "r²SCAN+rVV10", "program": "dft", "energy_above_hull_meV_per_atom": 83, "magnetic_order": "none"}, "notes_on_the_results": {"notes": ["Every transition is moved up by 0.89 eV, which makes the least direct gap 3.02 eV, as in HSE06. The band gap in HSE06 is 2.97 eV, and without phonons nothing is absorbed between the two.", "The transition across r²SCAN+rVV10's least direct gap, at a point near k = (0.49, 0, 0), is forbidden or nearly so: its Kane energy 2|p|²/m is under 0.01 eV. The first transition at that point whose mean Kane energy is 1 eV or more lies 0.83 eV higher.", "Direct absorption that is under 1 per μm, but can still matter in a thick piece, begins at the least direct gap of 3.02 eV.", "Some polarisation reaches 1 per μm at 3.78 eV, and at 5.28 eV all of them do, a spread of 1.51 eV. By axis, it is first reached at 3.78 eV across c and 5.28 eV along c.", "Up to 10 eV, the mean ε₂, smoothed by 0.1 eV, has peaks of 8.0 at 4.1 eV and 8.6 at 4.8 eV.", "Sunlight (AM1.5G) offers 2.0 mA/cm² above the band gap of 2.97 eV, of which a film 500 nm thick on a mirror, with no reflection at its front, absorbs 0.4 by direct transitions. With only the radiative loss of a perfect absorber with that gap, a film's efficiency would be 0.9%."]}, "run_times": {"this_property": ["HSE06 single point with band energies (7 atoms, 45 k-points, bands at 5 k-points): 14 s on 16 vCPUs (Intel Xeon).", "r²SCAN+rVV10 single point with independent-particle optics (7 atoms, 75 k-points, 74 bands, k·p interpolation between the k-points): 29 s on 4 vCPUs (Intel Xeon).", "r²SCAN+rVV10 single point with independent-particle optics (7 atoms, 75 k-points, 1 k-point for the optics, 16 empty bands): 30 s on 4 vCPUs (Intel Xeon).", "Together these used 7.7 vCPU-minutes."]}}